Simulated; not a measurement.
{"guest": "Ga", "face": "Cu(111)", "about": "Ga in place of Cu, from the face inwards. That bears on whether it gathers at the face of a growing film of Cu, or is buried in it.", "method": "Plane-wave PAW DFT in VASP 6.6.1, with its usual datasets at 450 eV. rev-vdW-DF2 made the structures, from the proposals of the learned potential PET-MAD. RPBE, BEEF-vdW and r²SCAN+rVV10 are single points on those, with all lengths scaled to each one's own lattice. The face is an ideal one, in a small cell with no other defect, and energies are electronic unless they say otherwise. The slab is Cu54, 10.4 Å thick with its lowest 18 atoms held, in a cell of 0.51 nm² by 23.9 Å. Its k-mesh is 3×3 for structures and 7×7 for energies, which are extrapolated from a Gaussian smearing of 0.2 eV, and have a dipole correction. The slab's runs have no spin, and each state was tested for a magnet from one start in rev-vdW-DF2. Against rev-vdW-DF2's, lengths are +2.0% in RPBE, +1.6% in BEEF-vdW, -1.0% in r²SCAN+rVV10. The guest is counted from GaH3 less 3/2 H2, in the gas, and the atom that it replaces from solid Cu.", "search": "One Cu atom was replaced in each of 3 of its planes. At each site, PET-MAD relaxed 32 starts up to 1.5 Å off the site, and DFT the lowest one or two that stayed within 2.4 Å of it and left the other atoms on theirs. Any structure in which whole planes of the film had slid was set aside, even if lower, since these values are for the unfaulted film. The guest may be lower between the atoms, on top of the face, or where a neighbour has filled the site, none of which is sought here, and nor is any barrier.", "known_errors": ["Our check against measurements, mostly quoted ones, had only lone atoms in pure metals, with no halogen and only two on a lattice site. It added the interstitials' zero-point energies. For the deepest H's energy against the enthalpy of solution in the bulk, in 14 cases (H), rev-vdW-DF2 was off by a mean 0.11 eV (24% of their mean size), and by 21% in the changes between them, which met our mark. The first figure is 42% in RPBE, 52% in BEEF-vdW and 23% in r²SCAN+rVV10. For the face's state against the deepest, beside the enthalpy of segregation, in 15 cases (C, S, Si and H), rev-vdW-DF2 was off by a mean 0.29 eV (23% of their mean size), and by 56% in the changes between them, which missed our mark. The first figure is 25% in RPBE, 25% in BEEF-vdW and 30% in r²SCAN+rVV10. Those on a lattice site were off by 0.70 eV (50%) and 0.75 eV (79%), against measurements that we had marked beforehand as weak.", "In random samples, the differences between a case's states and tops moved by a mean 0.01 eV (1% of their mean size) and at most 0.10 eV, in 174 cases, with two more k-points each way in rev-vdW-DF2. Lone atoms' formation energies then moved by a mean 0.01 eV (1% of their mean size) and at most 0.14 eV, in 171 cases. The Bader charges' grid wasn't tested.", "Our DFT code, a second code with its own datasets, differed on the energies between states and tops by a mean 0.02 eV (1% of their mean size) and at most 0.14 eV, in 122 cases, and in r²SCAN+rVV10 by a mean 0.02 eV (1% of their mean size) and at most 0.15 eV, in 122 cases. It didn't repeat the formation energies.", "On lattice sites, a larger slab moved those differences in rev-vdW-DF2 by a mean 0.11 eV (13% of their mean size) and at most 0.53 eV, in 18 cases, and the formation energies by a mean 0.09 eV (5% of their mean size) and at most 0.59 eV, in 20 cases.", "Between the atoms, a larger slab moved those differences in rev-vdW-DF2 by a mean 0.08 eV (4% of their mean size) and at most 0.37 eV, in 9 cases, and the formation energies by a mean 0.05 eV (4% of their mean size) and at most 0.20 eV, in 9 cases.", "With three times the starts, on the same potential, 1 of 119 states and 1 of 15 tops were new or over 0.05 eV lower."], "sites": [{"site_under_the_outermost_atoms_Å": 0.0, "the_guest_lies": "in the site", "formation_energy_eV": {"rev-vdW-DF2": -2.27, "RPBE": -1.85, "BEEF-vdW": -2.03, "r²SCAN+rVV10": -2.42, "range": "0.57 eV, 27% of their mean size", "signs": "agree"}, "energy_over_that_at_4.1_Å_eV": {"rev-vdW-DF2": -0.42, "RPBE": -0.34, "BEEF-vdW": -0.33, "r²SCAN+rVV10": -0.46, "range": "0.13 eV, 34% of their mean size", "signs": "agree"}, "in_rev-vdW-DF2": {"move_off_the_site_Å": 0.26, "height_over_the_clean_face's_outermost_atoms_Å": 0.26, "nearest_neighbours_Å": {"Cu": [2.57, 2.57, 2.57, 2.57, 2.57, 2.57, 2.75, 2.75, 2.75]}, "bader_charge_e": 0.21, "largest_move_of_a_film_atom_Å": 0.02, "it_and_its_neighbours_Å": "Ga 0.00 0.00 0.26; Cu -2.55 0.00 0.02; Cu -1.28 -2.21 0.02; Cu 1.28 2.21 0.02; Cu 2.56 0.00 0.02; Cu 1.28 -2.21 0.02; Cu -1.28 2.21 0.02; Cu 1.27 0.73 -2.06; Cu 0.00 -1.47 -2.06; Cu -1.27 0.73 -2.06"}}, {"site_under_the_outermost_atoms_Å": 2.1, "the_guest_lies": "in the site", "formation_energy_eV": {"rev-vdW-DF2": -1.79, "RPBE": -1.45, "BEEF-vdW": -1.64, "r²SCAN+rVV10": -1.89, "range": "0.44 eV, 26% of their mean size", "signs": "agree"}, "energy_over_that_at_4.1_Å_eV": {"rev-vdW-DF2": 0.06, "RPBE": 0.06, "BEEF-vdW": 0.07, "r²SCAN+rVV10": 0.07, "range": "0.01 eV, of values near zero", "signs": "agree"}, "in_rev-vdW-DF2": {"move_off_the_site_Å": 0.01, "height_over_the_clean_face's_outermost_atoms_Å": -2.05, "nearest_neighbours_Å": {"Cu": [2.57, 2.57, 2.57, 2.57, 2.57, 2.57, 2.57, 2.57, 2.57, 2.58, 2.58, 2.58]}, "bader_charge_e": 0.29, "largest_move_of_a_film_atom_Å": 0.05, "it_and_its_neighbours_Å": "Ga 0.00 0.00 -2.05; Cu -2.57 0.00 -2.05; Cu 2.57 0.00 -2.05; Cu -1.28 -0.74 0.04; Cu 1.28 -2.22 -2.05; Cu -1.28 -2.22 -2.05; Cu -1.28 2.22 -2.05; Cu 1.28 2.22 -2.05; Cu 1.28 -0.74 0.04; Cu 0.00 1.48 0.04; Cu 0.00 -1.48 -4.16; Cu -1.28 0.74 -4.16; Cu 1.28 0.74 -4.16"}}, {"site_under_the_outermost_atoms_Å": 4.1, "the_guest_lies": "in the site", "formation_energy_eV": {"rev-vdW-DF2": -1.85, "RPBE": -1.52, "BEEF-vdW": -1.7, "r²SCAN+rVV10": -1.96, "range": "0.44 eV, 25% of their mean size", "signs": "agree"}, "in_rev-vdW-DF2": {"move_off_the_site_Å": 0.01, "height_over_the_clean_face's_outermost_atoms_Å": -4.14, "nearest_neighbours_Å": {"Cu": [2.57, 2.57, 2.57, 2.57, 2.57, 2.57, 2.57, 2.57, 2.57, 2.57, 2.57, 2.57]}, "bader_charge_e": 0.27, "largest_move_of_a_film_atom_Å": 0.03, "it_and_its_neighbours_Å": "Ga 0.00 0.00 -4.14; Cu 1.28 2.22 -4.14; Cu -2.57 0.00 -4.14; Cu -1.28 2.22 -4.14; Cu 2.57 0.00 -4.14; Cu 1.28 -2.22 -4.14; Cu -1.28 -2.22 -4.14; Cu 0.00 -1.48 -6.24; Cu 0.00 1.48 -2.03; Cu -1.28 0.74 -6.24; Cu 1.28 0.74 -6.24; Cu 1.28 -0.74 -2.03; Cu -1.28 -0.74 -2.03"}}], "run_times": ["rev-vdW-DF2 single points on a crystal at several volumes in VASP (1 atoms): 406 s on 16 vCPUs (AMD EPYC).", "RPBE single points on a crystal at several volumes in VASP (1 atoms): 24 s on 16 vCPUs (AMD EPYC).", "BEEF-vdW single points on a crystal at several volumes in VASP (1 atoms): 333 s on 16 vCPUs (AMD EPYC).", "r²SCAN+rVV10 single points on a crystal at several volumes in VASP (1 atoms): 81 s on 16 vCPUs (AMD EPYC).", "a search with the learned potential PET-MAD, 4 runs (54 atoms): 42 to 55 s each on 16 vCPUs (AMD EPYC, Intel Xeon).", "rev-vdW-DF2 relaxation of a slab in VASP, with the learned potential PET-MAD choosing the steps, 5 runs (54 atoms): 397 to 745 s each on 16 vCPUs (AMD EPYC, Intel Xeon).", "rev-vdW-DF2 single point on a slab in VASP, with Bader's charges by critic2, 4 runs (54 atoms): 702 to 1,387 s each on 16 vCPUs (AMD EPYC).", "RPBE, BEEF-vdW and r²SCAN+rVV10 single points on a slab in VASP, 4 runs (54 atoms): 3,990 to 7,496 s each on 16 vCPUs (AMD EPYC).", "rev-vdW-DF2 test for spin in VASP, 4 runs (54 atoms): 775 to 1,177 s each on 16 vCPUs (AMD EPYC).", "rev-vdW-DF2 relaxation of a molecule, and its single points in four functionals, in VASP, 2 runs (2 to 4 atoms): 132 to 321 s each on 16 vCPUs (AMD EPYC)."]}